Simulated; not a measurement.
{"material": "amorphous Ge₀.₅Ta₀.₅O₁.₉₃N₀.₂₁ on GaN", "family": "amorphous insulators on GaN and silicon carbide", "design": {"channel": "GaN", "host": "Ta", "guest": "Ge", "share": 0.5, "nitrogen": 0.1}, "what": "one periodic stack of amorphous Ge₀.₅Ta₀.₅O₁.₉₃N₀.₂₁ and GaN(0001), with two interfaces", "formula": "Ga120Ta18Ge18H18N128O78", "method": "Quenched from the melt with the learned potential PET-MAD, and partly relaxed in r²SCAN with the channel's inner planes held. The barriers use this stack's line-up, HSE06 edges for the channel, and dielectric-dependent PBE0 edges for the vibrating glass. The channel is two mirrored halves, whose backs are capped with hydrogen and face each other across a gap.", "check_against_measurements": {"summary": "Barriers for holes were compared with 18 photoemission values from three groups, mostly of simple oxides on GaN. A change of insulator within one group's values was 0.63 eV off, against 1.03 eV for predicting no change, but among the metal oxides alone it was hardly better than predicting no change. Barriers for electrons failed the same check (1.6 eV off, no better than no change), and oxynitrides, the interface's own dipole and the other properties are unchecked.", "properties": {"barrier for holes": {"bar": "missed, with an error in a change of 0.63 eV, where 0.5 was allowed and predicting no change gives 1.03", "least_change_taken_as_resolved": "0.65 eV"}}, "failed": {"barrier for electrons": "an error in a change of 1.63 eV, against a bar of 0.50 and 1.60 for predicting no change"}}, "known_limit": "Against 12 measured cases on GaN and SiC, ten of this method's conduction edges were within about 0.8 eV, as often high as low. MgO's was about 3 eV too low, and that of an oxide of Al and Ti 1.5 eV too high. So a change in the barrier for electrons between insulators was no better than predicting none.", "caveats": ["By our own rule, a cell is partly crystallised if its cations' strongest Bragg peak is over half a perfect crystal's. Glassy ones have 0.15 to 0.4 of it, and some lie between.", "The hybrid's gaps of these glasses can miss those of real films by about 2 eV either way. Silica's is 9.9 eV against a measured 8.9 (Afanas'ev and Stesmans, 2000), and MgO's barriers on GaN are 2.3 eV for holes and 0.1 for electrons, against a measured 1.2 and 2.8 (Supardan and colleagues, 2019)."], "against_photoemission": "This very pair wasn't compared. In the check's Ta₂O₅ on GaN, the insulator's conduction edge over the channel's valence edge is 0.78 eV above one group's measured value, and the barrier for holes is 0.44 eV above one group's measured value. Nitrogen moves the valence edge, and this design may miss by another amount.", "quench_ps": 14.1, "partly_crystallised": false, "strongest_bragg_peak_of_the_cations": 0.265, "barriers_ev": {"electrons": 1.537, "holes": 0.671}, "r2scan_gap_at_one_k_point_ev": 1.287, "largest_force_left_ev_angstrom": 0.466, "structure_from_learned_potential": {"lattice_angstrom": [[9.567, 5.524, 0.0], [-9.567, 5.524, 0.0], [0.0, 0.0, 47.879]], "sites_fractional": [["Ga", 0.0039, 0.5076, 0.5842], ["Ga", 0.1672, 0.8411, 0.587], ["Ga", 0.002, 0.0055, 0.5865], ["Ga", 0.1708, 0.338, 0.5823], ["Ga", 0.3352, 0.6702, 0.5852], ["Ga", 0.3431, 0.1715, 0.5857], ["Ga", 0.5016, 0.5036, 0.5847], ["Ga", 0.6677, 0.8339, 0.5878], ["Ga", 0.5071, 0.0037, 0.5848], ["Ga", 0.6752, 0.3393, 0.5838], ["Ga", 0.8309, 0.6701, 0.5889], ["Ga", 0.8366, 0.1723, 0.5852], ["N", 0.1703, 0.6763, 0.573], ["N", 0.3377, 0.0028, 0.5728], ["N", 0.1741, 0.1693, 0.5729], ["N", 0.335, 0.5039, 0.5707], ["N", 0.5039, 0.8359, 0.5729], ["N", 0.5061, 0.3364, 0.5726], ["N", 0.6675, 0.6695, 0.5726], ["N", 0.834, 0.0041, 0.5735], ["N", 0.6732, 0.172, 0.5713], ["N", 0.836, 0.5086, 0.5722], ["N", 0.9977, 0.8366, 0.5738], ["N", 0.0024, 0.3373, 0.5716], ["Ga", 0.1676, 0.6686, 0.5319], ["Ga", 0.3335, 0.9997, 0.5319], ["Ga", 0.1676, 0.166, 0.5316], ["Ga", 0.3341, 0.501, 0.5308], ["Ga", 0.5012, 0.8334, 0.532], ["Ga", 0.5005, 0.3337, 0.5316], ["Ga", 0.6675, 0.6675, 0.5322], ["Ga", 0.8328, 1.0, 0.5322], ["Ga", 0.6677, 0.1672, 0.531], ["Ga", 0.8335, 0.5022, 0.5317], ["Ga", 0.9989, 0.8328, 0.5326], ["Ga", 0.9996, 0.3336, 0.531], ["N", 0.0, 0.5, 0.5184], ["N", 0.1667, 0.8333, 0.5184], ["N", 0.0, 0.0, 0.5184], ["N", 0.1667, 0.3333, 0.5184], ["N", 0.3333, 0.6667, 0.5184], ["N", 0.3333, 0.1667, 0.5184], ["N", 0.5, 0.5, 0.5184], ["N", 0.6667, 0.8333, 0.5184], ["N", 0.5, 0.0, 0.5184], ["N", 0.6667, 0.3333, 0.5184], ["N", 0.8333, 0.6667, 0.5184], ["N", 0.8333, 0.1667, 0.5184], ["Ga", 0.0, 0.5, 0.4775], ["Ga", 0.1667, 0.8333, 0.4775], ["Ga", 0.0, 0.0, 0.4775], ["Ga", 0.1667, 0.3333, 0.4775], ["Ga", 0.3333, 0.6667, 0.4775], ["Ga", 0.3333, 0.1667, 0.4775], ["Ga", 0.5, 0.5, 0.4775], ["Ga", 0.6667, 0.8333, 0.4775], ["Ga", 0.5, 0.0, 0.4775], ["Ga", 0.6667, 0.3333, 0.4775], ["Ga", 0.8333, 0.6667, 0.4775], ["Ga", 0.8333, 0.1667, 0.4775], ["N", 0.1667, 0.6667, 0.4642], ["N", 0.3333, 1.0, 0.4642], ["N", 0.1667, 0.1667, 0.4642], ["N", 0.3333, 0.5, 0.4642], ["N", 0.5, 0.8333, 0.4642], ["N", 0.5, 0.3333, 0.4642], ["N", 0.6667, 0.6667, 0.4642], ["N", 0.8333, 1.0, 0.4642], ["N", 0.6667, 0.1667, 0.4642], ["N", 0.8333, 0.5, 0.4642], ["N", 0.0, 0.8333, 0.4642], ["N", 1.0, 0.3333, 0.4642], ["Ga", 0.1667, 0.6667, 0.4233], ["Ga", 0.3333, 1.0, 0.4233], ["Ga", 0.1667, 0.1667, 0.4233], ["Ga", 0.3333, 0.5, 0.4233], ["Ga", 0.5, 0.8333, 0.4233], ["Ga", 0.5, 0.3333, 0.4233], ["Ga", 0.6667, 0.6667, 0.4233], ["Ga", 0.8333, 1.0, 0.4233], ["Ga", 0.6667, 0.1667, 0.4233], ["Ga", 0.8333, 0.5, 0.4233], ["Ga", 0.0, 0.8333, 0.4233], ["Ga", 1.0, 0.3333, 0.4233], ["N", 0.0, 0.5, 0.4099], ["N", 0.1667, 0.8333, 0.4099], ["N", 0.0, 0.0, 0.4099], ["N", 0.1667, 0.3333, 0.4099], ["N", 0.3333, 0.6667, 0.4099], ["N", 0.3333, 0.1667, 0.4099], ["N", 0.5, 0.5, 0.4099], ["N", 0.6667, 0.8333, 0.4099], ["N", 0.5, 0.0, 0.4099], ["N", 0.6667, 0.3333, 0.4099], ["N", 0.8333, 0.6667, 0.4099], ["N", 0.8333, 0.1667, 0.4099], ["Ga", 0.0, 0.5, 0.369], ["Ga", 0.1667, 0.8333, 0.369], ["Ga", 0.0, 0.0, 0.369], ["Ga", 0.1667, 0.3333, 0.369], ["Ga", 0.3333, 0.6667, 0.369], ["Ga", 0.3333, 0.1667, 0.369], ["Ga", 0.5, 0.5, 0.369], ["Ga", 0.6667, 0.8333, 0.369], ["Ga", 0.5, 0.0, 0.369], ["Ga", 0.6667, 0.3333, 0.369], ["Ga", 0.8333, 0.6667, 0.369], ["Ga", 0.8333, 0.1667, 0.369], ["N", 0.1667, 0.6667, 0.3557], ["N", 0.3333, 1.0, 0.3557], ["N", 0.1667, 0.1667, 0.3557], ["N", 0.3333, 0.5, 0.3557], ["N", 0.5, 0.8333, 0.3557], ["N", 0.5, 0.3333, 0.3557], ["N", 0.6667, 0.6667, 0.3557], ["N", 0.8333, 1.0, 0.3557], ["N", 0.6667, 0.1667, 0.3557], ["N", 0.8333, 0.5, 0.3557], ["N", 0.0, 0.8333, 0.3557], ["N", 1.0, 0.3333, 0.3557], ["H", 0.3333, 1.0, 0.3344], ["H", 0.1667, 0.1667, 0.3344], ["H", 0.3333, 0.5, 0.3344], ["H", 0.5, 0.8333, 0.3344], ["H", 0.6667, 0.6667, 0.3344], ["H", 0.6667, 0.1667, 0.3344], ["H", 0.8333, 0.5, 0.3344], ["H", 0.0, 0.8333, 0.3344], ["H", 1.0, 0.3333, 0.3344], ["Ga", 0.0001, 0.4996, 0.999], ["Ga", 0.1744, 0.8362, 0.9981], ["Ga", 0.0038, 0.9976, 0.0], ["Ga", 0.1708, 0.3413, 0.0002], ["Ga", 0.3398, 0.6692, 0.9988], ["Ga", 0.3364, 0.1682, 0.0], ["Ga", 0.5015, 0.5016, 0.0021], ["Ga", 0.6718, 0.8361, 0.0025], ["Ga", 0.5081, 0.0084, 0.9985], ["Ga", 0.6706, 0.3339, 0.0021], ["Ga", 0.835, 0.6682, 0.0017], ["Ga", 0.8468, 0.1672, 0.9979], ["N", 0.1711, 0.6675, 0.0111], ["N", 0.3381, 0.0017, 0.0132], ["N", 0.1691, 0.1705, 0.0122], ["N", 0.3354, 0.5054, 0.0144], ["N", 0.5028, 0.8377, 0.0126], ["N", 0.502, 0.3332, 0.0138], ["N", 0.668, 0.6679, 0.0146], ["N", 0.8407, 0.001, 0.014], ["N", 0.6776, 0.1682, 0.0125], ["N", 0.8358, 0.5011, 0.0145], ["N", 0.0069, 0.8324, 0.0135], ["N", 0.0017, 0.3361, 0.0135], ["Ga", 0.1671, 0.6668, 0.0532], ["Ga", 0.3338, 0.9997, 0.0538], ["Ga", 0.167, 0.1673, 0.0537], ["Ga", 0.333, 0.501, 0.0546], ["Ga", 0.4995, 0.8339, 0.0538], ["Ga", 0.4999, 0.3328, 0.0545], ["Ga", 0.667, 0.6668, 0.0549], ["Ga", 0.835, 0.0011, 0.0544], ["Ga", 0.6685, 0.1661, 0.0537], ["Ga", 0.8341, 0.5001, 0.0546], ["Ga", 0.0015, 0.8333, 0.0541], ["Ga", 0.9995, 0.3335, 0.0539], ["N", 0.0, 0.5, 0.0676], ["N", 0.1667, 0.8333, 0.0676], ["N", 0.0, 0.0, 0.0676], ["N", 0.1667, 0.3333, 0.0676], ["N", 0.3333, 0.6667, 0.0676], ["N", 0.3333, 0.1667, 0.0676], ["N", 0.5, 0.5, 0.0676], ["N", 0.6667, 0.8333, 0.0676], ["N", 0.5, 0.0, 0.0676], ["N", 0.6667, 0.3333, 0.0676], ["N", 0.8333, 0.6667, 0.0676], ["N", 0.8333, 0.1667, 0.0676], ["Ga", 0.0, 0.5, 0.1085], ["Ga", 0.1667, 0.8333, 0.1085], ["Ga", 0.0, 0.0, 0.1085], ["Ga", 0.1667, 0.3333, 0.1085], ["Ga", 0.3333, 0.6667, 0.1085], ["Ga", 0.3333, 0.1667, 0.1085], ["Ga", 0.5, 0.5, 0.1085], ["Ga", 0.6667, 0.8333, 0.1085], ["Ga", 0.5, 0.0, 0.1085], ["Ga", 0.6667, 0.3333, 0.1085], ["Ga", 0.8333, 0.6667, 0.1085], ["Ga", 0.8333, 0.1667, 0.1085], ["N", 0.1667, 0.6667, 0.1219], ["N", 0.3333, 1.0, 0.1219], ["N", 0.1667, 0.1667, 0.1219], ["N", 0.3333, 0.5, 0.1219], ["N", 0.5, 0.8333, 0.1219], ["N", 0.5, 0.3333, 0.1219], ["N", 0.6667, 0.6667, 0.1219], ["N", 0.8333, 1.0, 0.1219], ["N", 0.6667, 0.1667, 0.1219], ["N", 0.8333, 0.5, 0.1219], ["N", 0.0, 0.8333, 0.1219], ["N", 1.0, 0.3333, 0.1219], ["Ga", 0.1667, 0.6667, 0.1627], ["Ga", 0.3333, 1.0, 0.1627], ["Ga", 0.1667, 0.1667, 0.1627], ["Ga", 0.3333, 0.5, 0.1627], ["Ga", 0.5, 0.8333, 0.1627], ["Ga", 0.5, 0.3333, 0.1627], ["Ga", 0.6667, 0.6667, 0.1627], ["Ga", 0.8333, 1.0, 0.1627], ["Ga", 0.6667, 0.1667, 0.1627], ["Ga", 0.8333, 0.5, 0.1627], ["Ga", 0.0, 0.8333, 0.1627], ["Ga", 1.0, 0.3333, 0.1627], ["N", 0.0, 0.5, 0.1761], ["N", 0.1667, 0.8333, 0.1761], ["N", 0.0, 0.0, 0.1761], ["N", 0.1667, 0.3333, 0.1761], ["N", 0.3333, 0.6667, 0.1761], ["N", 0.3333, 0.1667, 0.1761], ["N", 0.5, 0.5, 0.1761], ["N", 0.6667, 0.8333, 0.1761], ["N", 0.5, 0.0, 0.1761], ["N", 0.6667, 0.3333, 0.1761], ["N", 0.8333, 0.6667, 0.1761], ["N", 0.8333, 0.1667, 0.1761], ["Ga", 0.0, 0.5, 0.217], ["Ga", 0.1667, 0.8333, 0.217], ["Ga", 0.0, 0.0, 0.217], ["Ga", 0.1667, 0.3333, 0.217], ["Ga", 0.3333, 0.6667, 0.217], ["Ga", 0.3333, 0.1667, 0.217], ["Ga", 0.5, 0.5, 0.217], ["Ga", 0.6667, 0.8333, 0.217], ["Ga", 0.5, 0.0, 0.217], ["Ga", 0.6667, 0.3333, 0.217], ["Ga", 0.8333, 0.6667, 0.217], ["Ga", 0.8333, 0.1667, 0.217], ["N", 0.1667, 0.6667, 0.2303], ["N", 0.3333, 1.0, 0.2303], ["N", 0.1667, 0.1667, 0.2303], ["N", 0.3333, 0.5, 0.2303], ["N", 0.5, 0.8333, 0.2303], ["N", 0.5, 0.3333, 0.2303], ["N", 0.6667, 0.6667, 0.2303], ["N", 0.8333, 1.0, 0.2303], ["N", 0.6667, 0.1667, 0.2303], ["N", 0.8333, 0.5, 0.2303], ["N", 0.0, 0.8333, 0.2303], ["N", 1.0, 0.3333, 0.2303], ["H", 0.3333, 1.0, 0.2517], ["H", 0.1667, 0.1667, 0.2517], ["H", 0.3333, 0.5, 0.2517], ["H", 0.5, 0.8333, 0.2517], ["H", 0.6667, 0.6667, 0.2517], ["H", 0.6667, 0.1667, 0.2517], ["H", 0.8333, 0.5, 0.2517], ["H", 0.0, 0.8333, 0.2517], ["H", 1.0, 0.3333, 0.2517], ["O", 0.3258, 0.971, 0.7918], ["O", 0.9208, 0.7813, 0.6764], ["O", 0.3323, 0.154, 0.8299], ["O", 0.7894, 0.1855, 0.7095], ["O", 0.8585, 0.9257, 0.9066], ["O", 0.2543, 0.3194, 0.7172], ["Ge", 0.0223, 0.1956, 0.6391], ["O", 0.7505, 0.7915, 0.8549], ["N", 0.598, 0.647, 0.9199], ["O", 0.3719, 0.0387, 0.9181], ["Ge", 0.2147, 0.185, 0.8479], ["O", 0.8887, 0.3414, 0.8566], ["Ta", 0.881, 0.3811, 0.8934], ["O", 0.564, 0.7029, 0.7848], ["O", 0.0658, 0.8289, 0.7833], ["Ge", 0.6233, 0.6162, 0.8449], ["Ge", 0.3347, 0.5022, 0.6355], ["O", 0.329, 0.6448, 0.6228], ["Ge", 0.4023, 0.6039, 0.8026], ["Ta", 0.2087, 0.7747, 0.8017], ["Ta", 0.1785, 0.0185, 0.9379], ["O", 0.042, 0.2138, 0.6744], ["O", 0.8476, 0.888, 0.78], ["O", 0.6208, 0.2354, 0.6713], ["O", 0.7141, 0.5673, 0.7652], ["O", 0.1491, 0.8746, 0.6245], ["O", 0.546, 0.9381, 0.6975], ["O", 0.1895, 0.6864, 0.764], ["O", 0.1293, 0.9952, 0.7263], ["Ta", 0.0216, 0.7958, 0.7079], ["O", 0.0529, 0.0265, 0.8536], ["O", 0.219, 0.8517, 0.9586], ["O", 0.9086, 0.4155, 0.6734], ["O", 0.0375, 0.9622, 0.9631], ["O", 0.7882, 0.9282, 0.6763], ["O", 0.6755, 0.5539, 0.8171], ["Ta", 0.6881, 0.8426, 0.9269], ["Ge", 0.1595, 0.3002, 0.7954], ["Ge", 0.3175, 0.3118, 0.911], ["O", 0.3232, 0.6025, 0.7176], ["O", 0.6755, 0.3438, 0.9627], ["O", 0.6802, 0.8248, 0.6256], ["Ge", 0.8578, 0.3701, 0.6396], ["N", 0.5218, 0.0367, 0.959], ["Ta", 0.6929, 0.7247, 0.758], ["O", 0.3763, 0.6937, 0.957], ["O", 0.4875, 0.3705, 0.6963], ["O", 0.7265, 0.3831, 0.7203], ["Ta", 0.9127, 0.3949, 0.8128], ["Ta", 0.4255, 0.5039, 0.7028], ["O", 0.0351, 0.4289, 0.7248], ["Ge", 0.5679, 0.2751, 0.7036], ["O", 0.042, 0.5659, 0.8867], ["Ta", 0.7397, 0.9968, 0.7073], ["O", 0.168, 0.295, 0.8325], ["N", 0.2973, 0.4566, 0.7817], ["Ge", 0.8281, 0.5127, 0.9495], ["O", 0.3472, 0.7297, 0.8077], ["Ge", 0.6315, 0.5024, 0.9071], ["O", 0.8172, 0.6501, 0.9639], ["N", 0.8003, 0.509, 0.9124], ["Ge", 0.5313, 0.15, 0.6412], ["Ta", 0.6703, 0.4195, 0.7916], ["O", 0.984, 0.6169, 0.7163], ["Ge", 0.4254, 0.5726, 0.9408], ["Ta", 0.7446, 0.755, 0.6544], ["Ta", 0.0217, 0.946, 0.7652], ["O", 0.9868, 0.5079, 0.6217], ["Ta", 0.1169, 0.1493, 0.7044], ["N", 0.1629, 0.1346, 0.7822], ["O", 0.587, 0.6314, 0.6739], ["O", 0.6887, 0.8791, 0.7373], ["O", 0.4484, 0.1127, 0.7183], ["O", 0.6122, 0.5039, 0.8712], ["O", 0.9796, 0.3121, 0.9131], ["O", 0.1671, 0.3861, 0.9632], ["O", 0.3766, 0.1589, 0.6262], ["O", 0.9008, 0.1458, 0.9617], ["O", 0.7991, 0.6661, 0.6266], ["Ge", 0.8724, 0.3691, 0.7094], ["O", 0.8944, 0.7948, 0.7355], ["O", 0.0965, 0.8952, 0.9021], ["O", 0.1689, 0.3437, 0.6222], ["O", 0.1698, 0.0627, 0.6733], ["O", 0.2038, 0.8116, 0.8435], ["O", 0.8381, 0.4208, 0.7784], ["O", 0.4599, 0.4814, 0.9653], ["O", 0.0479, 0.5822, 0.8147], ["O", 0.4898, 0.2694, 0.7814], ["O", 0.3805, 0.0049, 0.6638], ["O", 0.5492, 0.8818, 0.9172], ["O", 0.9687, 0.497, 0.9609], ["O", 0.9503, 0.0821, 0.7237], ["Ge", 0.3971, 0.9544, 0.7], ["O", 0.7203, 0.3394, 0.8223], ["Ta", 0.9242, 0.8748, 0.8738], ["N", 0.225, 0.811, 0.7068], ["O", 0.8763, 0.2162, 0.6269], ["O", 0.3348, 0.1447, 0.9616], ["O", 0.2816, 0.7894, 0.9029], ["O", 0.9889, 0.2899, 0.797], ["Ta", 0.1738, 0.6278, 0.7274], ["Ge", 0.3263, 0.1319, 0.7936], ["Ge", 0.0467, 0.2549, 0.9412], ["O", 0.6889, 0.3162, 0.6232], ["O", 0.6896, 0.2307, 0.9092], ["O", 0.562, 0.6087, 0.7294], ["O", 0.945, 0.7243, 0.8656], ["N", 0.4893, 0.3355, 0.9199], ["N", 0.1507, 0.1758, 0.9259], ["Ge", 0.2379, 0.0108, 0.6468], ["O", 0.4614, 0.4714, 0.6217], ["O", 0.3098, 0.4748, 0.6703], ["O", 0.4626, 0.5994, 0.8371], ["O", 0.697, 0.8515, 0.9647], ["Ta", 0.1313, 0.7564, 0.8792], ["Ta", 0.3838, 0.8762, 0.9369], ["Ta", 0.545, 0.1957, 0.9342], ["O", 0.0113, 0.0479, 0.6243], ["O", 0.3127, 0.4697, 0.914], ["O", 0.3108, 0.2604, 0.8769], ["O", 0.549, 0.0288, 0.622]]}, "structure_after_r2scan": {"lattice_angstrom": [[9.567, 5.524, 0.0], [-9.567, 5.524, 0.0], [0.0, 0.0, 47.879]], "sites_fractional": [["Ga", 0.9987, 0.5037, 0.5852], ["Ga", 0.1617, 0.8368, 0.5871], ["Ga", 0.9979, 0.0015, 0.5862], ["Ga", 0.1665, 0.3352, 0.5825], ["Ga", 0.3311, 0.6671, 0.5859], ["Ga", 0.3356, 0.1674, 0.5862], ["Ga", 0.4971, 0.5004, 0.5856], ["Ga", 0.6624, 0.83, 0.5879], ["Ga", 0.5014, 0.0001, 0.5851], ["Ga", 0.6696, 0.3352, 0.5846], ["Ga", 0.8243, 0.6659, 0.5895], ["Ga", 0.8324, 0.1688, 0.5852], ["N", 0.1652, 0.6718, 0.5734], ["N", 0.3322, 1.0, 0.573], ["N", 0.1691, 0.1667, 0.5727], ["N", 0.3312, 0.5011, 0.571], ["N", 0.4989, 0.8329, 0.573], ["N", 0.5007, 0.3326, 0.5732], ["N", 0.6623, 0.6659, 0.5725], ["N", 0.8302, 0.0008, 0.5736], ["N", 0.6686, 0.1683, 0.5716], ["N", 0.8311, 0.5048, 0.5727], ["N", 0.9925, 0.8324, 0.5737], ["N", 0.9983, 0.3348, 0.5718], ["Ga", 0.1669, 0.6679, 0.5322], ["Ga", 0.3329, 0.9995, 0.532], ["Ga", 0.1672, 0.166, 0.5316], ["Ga", 0.3339, 0.5009, 0.5311], ["Ga", 0.5004, 0.8329, 0.5322], ["Ga", 0.5, 0.3334, 0.5319], ["Ga", 0.6669, 0.6669, 0.5323], ["Ga", 0.8324, 0.9995, 0.5323], ["Ga", 0.6671, 0.1668, 0.5313], ["Ga", 0.8329, 0.5018, 0.5321], ["Ga", 0.998, 0.8322, 0.5327], ["Ga", 0.9993, 0.3336, 0.5312], ["N", 0.0, 0.5, 0.5184], ["N", 0.1667, 0.8333, 0.5184], ["N", 0.0, 0.0, 0.5184], ["N", 0.1667, 0.3333, 0.5184], ["N", 0.3333, 0.6667, 0.5184], ["N", 0.3333, 0.1667, 0.5184], ["N", 0.5, 0.5, 0.5184], ["N", 0.6667, 0.8333, 0.5184], ["N", 0.5, 0.0, 0.5184], ["N", 0.6667, 0.3333, 0.5184], ["N", 0.8333, 0.6667, 0.5184], ["N", 0.8333, 0.1667, 0.5184], ["Ga", 0.0, 0.5, 0.4775], ["Ga", 0.1667, 0.8333, 0.4775], ["Ga", 0.0, 0.0, 0.4775], ["Ga", 0.1667, 0.3333, 0.4775], ["Ga", 0.3333, 0.6667, 0.4775], ["Ga", 0.3333, 0.1667, 0.4775], ["Ga", 0.5, 0.5, 0.4775], ["Ga", 0.6667, 0.8333, 0.4775], ["Ga", 0.5, 0.0, 0.4775], ["Ga", 0.6667, 0.3333, 0.4775], ["Ga", 0.8333, 0.6667, 0.4775], ["Ga", 0.8333, 0.1667, 0.4775], ["N", 0.1667, 0.6667, 0.4642], ["N", 0.3333, 1.0, 0.4642], ["N", 0.1667, 0.1667, 0.4642], ["N", 0.3333, 0.5, 0.4642], ["N", 0.5, 0.8333, 0.4642], ["N", 0.5, 0.3333, 0.4642], ["N", 0.6667, 0.6667, 0.4642], ["N", 0.8333, 1.0, 0.4642], ["N", 0.6667, 0.1667, 0.4642], ["N", 0.8333, 0.5, 0.4642], ["N", 0.0, 0.8333, 0.4642], ["N", 1.0, 0.3333, 0.4642], ["Ga", 0.1667, 0.6667, 0.4233], ["Ga", 0.3333, 1.0, 0.4233], ["Ga", 0.1667, 0.1667, 0.4233], ["Ga", 0.3333, 0.5, 0.4233], ["Ga", 0.5, 0.8333, 0.4233], ["Ga", 0.5, 0.3333, 0.4233], ["Ga", 0.6667, 0.6667, 0.4233], ["Ga", 0.8333, 1.0, 0.4233], ["Ga", 0.6667, 0.1667, 0.4233], ["Ga", 0.8333, 0.5, 0.4233], ["Ga", 0.0, 0.8333, 0.4233], ["Ga", 1.0, 0.3333, 0.4233], ["N", 0.0, 0.5, 0.4099], ["N", 0.1667, 0.8333, 0.4099], ["N", 0.0, 0.0, 0.4099], ["N", 0.1667, 0.3333, 0.4099], ["N", 0.3333, 0.6667, 0.4099], ["N", 0.3333, 0.1667, 0.4099], ["N", 0.5, 0.5, 0.4099], ["N", 0.6667, 0.8333, 0.4099], ["N", 0.5, 0.0, 0.4099], ["N", 0.6667, 0.3333, 0.4099], ["N", 0.8333, 0.6667, 0.4099], ["N", 0.8333, 0.1667, 0.4099], ["Ga", 0.0, 0.5, 0.369], ["Ga", 0.1667, 0.8333, 0.369], ["Ga", 0.0, 0.0, 0.369], ["Ga", 0.1667, 0.3333, 0.369], ["Ga", 0.3333, 0.6667, 0.369], ["Ga", 0.3333, 0.1667, 0.369], ["Ga", 0.5, 0.5, 0.369], ["Ga", 0.6667, 0.8333, 0.369], ["Ga", 0.5, 0.0, 0.369], ["Ga", 0.6667, 0.3333, 0.369], ["Ga", 0.8333, 0.6667, 0.369], ["Ga", 0.8333, 0.1667, 0.369], ["N", 0.1667, 0.6667, 0.3557], ["N", 0.3333, 1.0, 0.3557], ["N", 0.1667, 0.1667, 0.3557], ["N", 0.3333, 0.5, 0.3557], ["N", 0.5, 0.8333, 0.3557], ["N", 0.5, 0.3333, 0.3557], ["N", 0.6667, 0.6667, 0.3557], ["N", 0.8333, 1.0, 0.3557], ["N", 0.6667, 0.1667, 0.3557], ["N", 0.8333, 0.5, 0.3557], ["N", 0.0, 0.8333, 0.3557], ["N", 1.0, 0.3333, 0.3557], ["H", 0.3333, 1.0, 0.3344], ["H", 0.1667, 0.1667, 0.3344], ["H", 0.3333, 0.5, 0.3344], ["H", 0.5, 0.8333, 0.3344], ["H", 0.6667, 0.6667, 0.3344], ["H", 0.6667, 0.1667, 0.3344], ["H", 0.8333, 0.5, 0.3344], ["H", 0.0, 0.8333, 0.3344], ["H", 1.0, 0.3333, 0.3344], ["Ga", 0.9977, 0.4973, 0.9988], ["Ga", 0.1729, 0.8335, 0.9986], ["Ga", 0.0025, 0.9955, 0.0002], ["Ga", 0.1694, 0.3396, 1.0], ["Ga", 0.3375, 0.6666, 0.9991], ["Ga", 0.3349, 0.1658, 0.9996], ["Ga", 0.4995, 0.4987, 0.002], ["Ga", 0.6707, 0.8347, 0.0017], ["Ga", 0.5055, 0.0051, 0.9981], ["Ga", 0.6686, 0.3315, 0.0021], ["Ga", 0.8334, 0.666, 0.0015], ["Ga", 0.8455, 0.1654, 0.998], ["N", 0.1689, 0.6644, 0.0115], ["N", 0.3367, 0.0001, 0.0134], ["N", 0.1681, 0.1688, 0.0121], ["N", 0.3338, 0.5033, 0.0145], ["N", 0.5016, 0.8354, 0.0124], ["N", 0.5005, 0.3308, 0.0138], ["N", 0.6664, 0.6663, 0.0142], ["N", 0.8392, 0.9991, 0.0139], ["N", 0.6758, 0.1659, 0.0123], ["N", 0.8339, 0.499, 0.0144], ["N", 0.0052, 0.83, 0.0136], ["N", 0.0007, 0.3347, 0.0135], ["Ga", 0.1668, 0.6662, 0.0532], ["Ga", 0.3338, 0.9998, 0.0538], ["Ga", 0.1669, 0.1673, 0.0536], ["Ga", 0.3326, 0.5007, 0.0546], ["Ga", 0.4995, 0.8338, 0.0537], ["Ga", 0.4996, 0.3325, 0.0545], ["Ga", 0.6667, 0.6667, 0.0547], ["Ga", 0.8347, 0.0008, 0.0543], ["Ga", 0.6682, 0.1658, 0.0536], ["Ga", 0.8339, 0.4999, 0.0545], ["Ga", 0.0012, 0.8329, 0.0541], ["Ga", 0.9994, 0.3334, 0.0538], ["N", 0.0, 0.5, 0.0676], ["N", 0.1667, 0.8333, 0.0676], ["N", 0.0, 0.0, 0.0676], ["N", 0.1667, 0.3333, 0.0676], ["N", 0.3333, 0.6667, 0.0676], ["N", 0.3333, 0.1667, 0.0676], ["N", 0.5, 0.5, 0.0676], ["N", 0.6667, 0.8333, 0.0676], ["N", 0.5, 0.0, 0.0676], ["N", 0.6667, 0.3333, 0.0676], ["N", 0.8333, 0.6667, 0.0676], ["N", 0.8333, 0.1667, 0.0676], ["Ga", 0.0, 0.5, 0.1085], ["Ga", 0.1667, 0.8333, 0.1085], ["Ga", 0.0, 0.0, 0.1085], ["Ga", 0.1667, 0.3333, 0.1085], ["Ga", 0.3333, 0.6667, 0.1085], ["Ga", 0.3333, 0.1667, 0.1085], ["Ga", 0.5, 0.5, 0.1085], ["Ga", 0.6667, 0.8333, 0.1085], ["Ga", 0.5, 0.0, 0.1085], ["Ga", 0.6667, 0.3333, 0.1085], ["Ga", 0.8333, 0.6667, 0.1085], ["Ga", 0.8333, 0.1667, 0.1085], ["N", 0.1667, 0.6667, 0.1219], ["N", 0.3333, 1.0, 0.1219], ["N", 0.1667, 0.1667, 0.1219], ["N", 0.3333, 0.5, 0.1219], ["N", 0.5, 0.8333, 0.1219], ["N", 0.5, 0.3333, 0.1219], ["N", 0.6667, 0.6667, 0.1219], ["N", 0.8333, 1.0, 0.1219], ["N", 0.6667, 0.1667, 0.1219], ["N", 0.8333, 0.5, 0.1219], ["N", 0.0, 0.8333, 0.1219], ["N", 1.0, 0.3333, 0.1219], ["Ga", 0.1667, 0.6667, 0.1627], ["Ga", 0.3333, 1.0, 0.1627], ["Ga", 0.1667, 0.1667, 0.1627], ["Ga", 0.3333, 0.5, 0.1627], ["Ga", 0.5, 0.8333, 0.1627], ["Ga", 0.5, 0.3333, 0.1627], ["Ga", 0.6667, 0.6667, 0.1627], ["Ga", 0.8333, 1.0, 0.1627], ["Ga", 0.6667, 0.1667, 0.1627], ["Ga", 0.8333, 0.5, 0.1627], ["Ga", 0.0, 0.8333, 0.1627], ["Ga", 1.0, 0.3333, 0.1627], ["N", 0.0, 0.5, 0.1761], ["N", 0.1667, 0.8333, 0.1761], ["N", 0.0, 0.0, 0.1761], ["N", 0.1667, 0.3333, 0.1761], ["N", 0.3333, 0.6667, 0.1761], ["N", 0.3333, 0.1667, 0.1761], ["N", 0.5, 0.5, 0.1761], ["N", 0.6667, 0.8333, 0.1761], ["N", 0.5, 0.0, 0.1761], ["N", 0.6667, 0.3333, 0.1761], ["N", 0.8333, 0.6667, 0.1761], ["N", 0.8333, 0.1667, 0.1761], ["Ga", 0.0, 0.5, 0.217], ["Ga", 0.1667, 0.8333, 0.217], ["Ga", 0.0, 0.0, 0.217], ["Ga", 0.1667, 0.3333, 0.217], ["Ga", 0.3333, 0.6667, 0.217], ["Ga", 0.3333, 0.1667, 0.217], ["Ga", 0.5, 0.5, 0.217], ["Ga", 0.6667, 0.8333, 0.217], ["Ga", 0.5, 0.0, 0.217], ["Ga", 0.6667, 0.3333, 0.217], ["Ga", 0.8333, 0.6667, 0.217], ["Ga", 0.8333, 0.1667, 0.217], ["N", 0.1667, 0.6667, 0.2303], ["N", 0.3333, 1.0, 0.2303], ["N", 0.1667, 0.1667, 0.2303], ["N", 0.3333, 0.5, 0.2303], ["N", 0.5, 0.8333, 0.2303], ["N", 0.5, 0.3333, 0.2303], ["N", 0.6667, 0.6667, 0.2303], ["N", 0.8333, 1.0, 0.2303], ["N", 0.6667, 0.1667, 0.2303], ["N", 0.8333, 0.5, 0.2303], ["N", 0.0, 0.8333, 0.2303], ["N", 1.0, 0.3333, 0.2303], ["H", 0.3333, 1.0, 0.2517], ["H", 0.1667, 0.1667, 0.2517], ["H", 0.3333, 0.5, 0.2517], ["H", 0.5, 0.8333, 0.2517], ["H", 0.6667, 0.6667, 0.2517], ["H", 0.6667, 0.1667, 0.2517], ["H", 0.8333, 0.5, 0.2517], ["H", 0.0, 0.8333, 0.2517], ["H", 1.0, 0.3333, 0.2517], ["O", 0.2946, 0.9545, 0.7907], ["O", 0.8868, 0.7608, 0.6769], ["O", 0.3166, 0.1459, 0.8282], ["O", 0.7587, 0.1663, 0.7115], ["O", 0.827, 0.9001, 0.8998], ["O", 0.2275, 0.3052, 0.7189], ["Ge", 0.0156, 0.1886, 0.6389], ["O", 0.7234, 0.7644, 0.8429], ["N", 0.5831, 0.6347, 0.9212], ["O", 0.3677, 0.0308, 0.9181], ["Ge", 0.1966, 0.1698, 0.8471], ["O", 0.8661, 0.324, 0.8564], ["Ta", 0.867, 0.3697, 0.893], ["O", 0.5344, 0.6865, 0.7854], ["O", 0.0302, 0.8114, 0.7867], ["Ge", 0.5745, 0.5883, 0.8427], ["Ge", 0.3261, 0.4968, 0.6366], ["O", 0.3175, 0.6373, 0.6235], ["Ge", 0.3692, 0.588, 0.8031], ["Ta", 0.1795, 0.7615, 0.802], ["Ta", 0.1714, 0.014, 0.9375], ["O", 0.0337, 0.2003, 0.674], ["O", 0.819, 0.8778, 0.7801], ["O", 0.5973, 0.2248, 0.6717], ["O", 0.706, 0.5681, 0.7708], ["O", 0.1364, 0.8593, 0.6246], ["O", 0.5183, 0.9209, 0.697], ["O", 0.1583, 0.6767, 0.7636], ["O", 0.106, 0.9819, 0.7286], ["Ta", 0.9979, 0.7861, 0.7076], ["O", 0.0379, 0.0064, 0.8514], ["O", 0.2171, 0.8422, 0.9598], ["O", 0.888, 0.3895, 0.6743], ["O", 0.0332, 0.9573, 0.9633], ["O", 0.7634, 0.9153, 0.6758], ["O", 0.5596, 0.4791, 0.8156], ["Ta", 0.6774, 0.8307, 0.9262], ["Ge", 0.1302, 0.2841, 0.796], ["Ge", 0.3066, 0.3027, 0.9095], ["O", 0.2972, 0.588, 0.7185], ["O", 0.6663, 0.339, 0.9627], ["O", 0.6632, 0.8164, 0.6255], ["Ge", 0.8429, 0.3566, 0.64], ["N", 0.5151, 0.0287, 0.9587], ["Ta", 0.6659, 0.7102, 0.7593], ["O", 0.3686, 0.6846, 0.9575], ["O", 0.4562, 0.3518, 0.6962], ["O", 0.7008, 0.3706, 0.7203], ["Ta", 0.8849, 0.3802, 0.8128], ["Ta", 0.3959, 0.4867, 0.7047], ["O", 0.0048, 0.4161, 0.7266], ["Ge", 0.541, 0.2613, 0.7039], ["O", 0.0242, 0.5565, 0.887], ["Ta", 0.7102, 0.9782, 0.707], ["O", 0.141, 0.2762, 0.8332], ["N", 0.2667, 0.4411, 0.7824], ["Ge", 0.821, 0.5064, 0.949], ["O", 0.3196, 0.7191, 0.8066], ["Ge", 0.6207, 0.4958, 0.907], ["O", 0.8122, 0.6447, 0.9637], ["N", 0.7877, 0.4992, 0.9121], ["Ge", 0.5075, 0.1374, 0.6421], ["Ta", 0.6359, 0.3972, 0.7912], ["O", 0.9607, 0.6073, 0.7152], ["Ge", 0.41, 0.5581, 0.9415], ["Ta", 0.7191, 0.7393, 0.6548], ["Ta", 0.9934, 0.9285, 0.7665], ["O", 0.9742, 0.4957, 0.6227], ["Ta", 0.0939, 0.1322, 0.7058], ["N", 0.1348, 0.1194, 0.7825], ["O", 0.5627, 0.6207, 0.6752], ["O", 0.6604, 0.8588, 0.7366], ["O", 0.4248, 0.0983, 0.7188], ["O", 0.5997, 0.5083, 0.8712], ["O", 0.9708, 0.3048, 0.9126], ["O", 0.1644, 0.3831, 0.9628], ["O", 0.3531, 0.1488, 0.6271], ["O", 0.8978, 0.1448, 0.9617], ["O", 0.7801, 0.6549, 0.6266], ["Ge", 0.8436, 0.3493, 0.7103], ["O", 0.8715, 0.781, 0.7362], ["O", 0.0989, 0.886, 0.9056], ["O", 0.1616, 0.3375, 0.6223], ["O", 0.1335, 0.0202, 0.6764], ["O", 0.1732, 0.7975, 0.8437], ["O", 0.7956, 0.3782, 0.7784], ["O", 0.4495, 0.4687, 0.9657], ["O", 0.021, 0.565, 0.8134], ["O", 0.4641, 0.2433, 0.7782], ["O", 0.358, 0.9948, 0.6641], ["O", 0.5377, 0.868, 0.9174], ["O", 0.9605, 0.4891, 0.9608], ["O", 0.9241, 0.066, 0.7228], ["Ge", 0.3714, 0.9405, 0.7002], ["O", 0.7071, 0.3633, 0.8249], ["Ta", 0.8811, 0.853, 0.8657], ["N", 0.1995, 0.798, 0.7068], ["O", 0.8673, 0.2054, 0.6267], ["O", 0.3339, 0.1411, 0.9612], ["O", 0.2697, 0.7773, 0.9025], ["O", 0.9597, 0.2699, 0.7983], ["Ta", 0.146, 0.6148, 0.7276], ["Ge", 0.2998, 0.1172, 0.7921], ["Ge", 0.0416, 0.2524, 0.9407], ["O", 0.6754, 0.3052, 0.6238], ["O", 0.6804, 0.2234, 0.9096], ["O", 0.5369, 0.5826, 0.7314], ["O", 0.9203, 0.7148, 0.8697], ["N", 0.4779, 0.3257, 0.9185], ["N", 0.1406, 0.1686, 0.9254], ["Ge", 0.2119, 0.9958, 0.6473], ["O", 0.4545, 0.4689, 0.6226], ["O", 0.2888, 0.4614, 0.6709], ["O", 0.4242, 0.599, 0.839], ["O", 0.6988, 0.851, 0.9638], ["Ta", 0.114, 0.7484, 0.8806], ["Ta", 0.3741, 0.867, 0.9363], ["Ta", 0.5353, 0.1893, 0.9346], ["O", 0.0133, 0.0434, 0.6244], ["O", 0.3014, 0.4597, 0.9136], ["O", 0.2966, 0.2479, 0.8756], ["O", 0.5291, 0.0191, 0.6227]]}, "definitions": "The barrier for holes is the channel's valence edge less the insulator's, and that for electrons is the insulator's conduction edge less the channel's. By our own rule, the glass's valence edge passes over one filled level for every 20 anions, which in oxides usually puts it 0.2 to 0.7 eV under the highest, and with nitrogen can put it further. Its conduction edge passes over up to as many empty levels that are spread over fewer than ten atoms.", "run_times": ["r²SCAN and HSE06 on the channel's crystal (4 atoms): 11 s on 16 vCPUs (Intel Xeon).", "melt, quench and vibrations of the glass with PET-MAD, 6 runs (107 atoms): 2,530 to 3,588 s each on 4 vCPUs (AMD EPYC).", "r²SCAN relaxation of the glass in the DFT code, 6 runs (107 atoms): 284 to 947 s each on 16 vCPUs (AMD EPYC, Intel Xeon).", "levels of the glass in the DFT code, once with HSE06 and twice with dielectric-dependent PBE0, 6 runs (107 atoms): 314 to 461 s each on 16 vCPUs (AMD EPYC, Intel Xeon).", "melt and quench of the insulator on the channel with PET-MAD, 10 runs (290 atoms): 833 to 2,041 s each on 16 vCPUs (AMD EPYC, Intel Xeon).", "r²SCAN relaxation of the stack in the DFT code, 10 runs (380 atoms): 496 to 804 s each on 16 vCPUs (AMD EPYC, Intel Xeon)."]}